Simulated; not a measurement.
{"material": "amorphous SiO₂/largely crystalline HfO₂ with an oxide layer of 50% Be and 50% P", "family": "dipole layers between amorphous silica and largely crystalline hafnia", "design": {"dopant": "Be", "codopant": "P", "share": 50}, "added_cations_1e14_per_cm2": {"Be": 3.63, "P": 3.63}, "method": "Learned potentials made this structure. NEP89 quenched the two films, and PET-MAD relaxed them, and then, with every mass set to 25 u, melted the middle of the stack at 5000 K, held it at 3200 K for 4.5 ps, cooled it to 1400 K in 9 ps and then to 100 K, and relaxed it. r²SCAN at 500 eV (PAW, Γ point, dipole correction) then relaxed it for up to 12 steps, towards 0.12 eV/Å. Atoms tagged 0 stayed where the potentials put them, and those tagged 2 moved as one body. The undoped stacks' and crystalline oxides' values were calculated beforehand in the DFT code, with the same PAW files. A threshold shift is the vacuum step of a blank, which is the same stack with a layer of HfO₂, less this stack's. In trials with P alone, no chain of bonds joined the silica to the hafnia in 3 of 16 cells. The shift of such a cell is that of two separate faces with the oxide between them, and not of a bonded gate stack.", "check_against_measurements": "This method missed its check: for six elements, differences between mean shifts were 0.32 V off, where 0.25 was allowed and predicting no change gives 0.44. That supports a large change's direction, and not its size. The other quantities are unchecked. No measured shift was compared for Be. No measured shift was compared for P.", "limits": "There is no silicon channel, gate metal or fixed charge, and the layer was put at the interface by hand. The potentials have no explicit long-range electrostatics. PET-MAD's energies favour large dipoles more than r²SCAN's do, so it probably exaggerates differences between layers. The slab's free faces can set its gap. The melt's height is fixed by an assumed volume for each oxide, which the added thickness mostly repeats.", "note": "This is one small glass. Its step scatters from glass to glass by 0.6 to 1.2 V, depending on the layer, so only the mean of many is a prediction. A state's shares are as the DFT code divides it among the atoms, and another division would give other shares.", "zero_of_the_shifts": "The blank only adds HfO₂ to HfO₂, which should shift nothing, yet its vacuum step lies 0.26 ± 0.05 V from that of the stack with no layer, for an unknown cause. So the zero of these shifts is unsure by about that much, and those from the blank were mostly more negative than the measured ones. This layer's mean shift is negative from the blank and positive from the stack with no layer, so the calculation doesn't show which way it moves a threshold.", "threshold_shift_of_all_cells_V": {"mean": -0.254, "standard_error": 0.106, "cells": 126, "mean_from_the_stack_with_no_layer": 0.026}, "r2SCAN": {"vacuum_step_hafnia_less_silica_eV": -3.873, "slab_gap_eV": 2.422, "highest_filled_state_shares": {"O": 0.94, "Si": 0.01, "Hf": 0.0, "P": 0.05, "Be": 0.0}, "lowest_empty_state_shares": {"O": 0.4, "Si": 0.0, "Hf": 0.6, "P": 0.0, "Be": 0.0}, "threshold_shift_V": 2.508, "largest_force_left_eV_per_angstrom": 0.208, "dopants": {"Be": {"effective_coordination_number": 3.05, "oxygen_bond_angstrom": 1.565, "share_of_its_oxygens_on_Si": 0.33, "share_of_its_oxygens_on_Hf": 0.33}, "P": {"effective_coordination_number": 3.9, "oxygen_bond_angstrom": 1.538, "share_of_its_oxygens_on_Si": 0.25, "share_of_its_oxygens_on_Hf": 0.38}}, "Si_O_Si_bridges": 43, "oxygens_on_one_Si": 10, "O_O_bonds": 0}, "structure_from_the_learned_potentials": {"cell_angstrom": [10.5, 10.5, 29.0], "elements": "O O O O O Si Si O Si Si Si Si O O O O O O Si O O O Si O Si Si O Si Si O O O O O O Si O O O O Si O O O O Si Si Si O O O Si Si Si O O O O O O O Si O O O Si O O Si Si O O Hf O O O Hf Hf O O O O Hf O O Hf O O Hf O Hf O O O Hf O O O O O Hf Hf O O O O O O O Hf O O O O O O O Hf Hf Hf Hf O O O O O Hf O O Hf Hf O O Hf Hf O O Hf Hf O Hf Hf O O P P O O Be O O O P O O O P Be O Be O O O Be O O", "tags": "0001110111010010110000111011001110100011000101001010110000100111100011111221121121211121112222111222211222222112111211222111222222121121121112211111111111111111111111", "positions_angstrom": [[0.65, 7.372, 8.63], [7.923, 1.244, 8.858], [8.606, 9.774, 5.846], [9.473, 2.242, 14.149], [3.475, 9.458, 10.231], [7.776, 6.95, 10.024], [7.054, 9.508, 6.288], [6.515, 7.381, 10.956], [8.29, 2.802, 9.194], [5.846, 3.775, 10.913], [3.577, 5.791, 7.22], [2.765, 1.938, 15.315], [9.646, 9.429, 8.153], [1.666, 3.479, 5.294], [8.96, 8.044, 10.146], [0.365, 2.667, 7.392], [0.368, 5.263, 11.528], [4.077, 6.384, 10.955], [6.63, 6.561, 7.024], [2.725, 1.775, 6.915], [2.504, 6.864, 6.621], [7.392, 6.573, 8.468], [10.327, 1.798, 15.455], [2.799, 1.0, 11.068], [4.994, 1.846, 13.128], [6.426, 0.661, 8.596], [5.508, 0.567, 9.926], [9.518, 4.534, 11.021], [10.016, 9.482, 6.585], [9.395, 3.806, 5.521], [9.663, 3.39, 9.852], [8.432, 5.599, 10.59], [0.876, 2.994, 12.641], [0.58, 0.2, 6.402], [4.947, 0.336, 12.481], [1.262, 1.297, 7.405], [8.175, 3.65, 7.834], [7.003, 2.709, 5.594], [7.14, 3.134, 10.271], [4.879, 4.231, 9.7], [0.353, 3.848, 6.245], [1.536, 0.612, 8.833], [5.041, 6.431, 7.312], [1.307, 1.491, 14.879], [3.737, 4.37, 6.475], [5.448, 6.49, 11.866], [5.783, 1.675, 5.904], [3.136, 2.977, 5.91], [5.281, 2.546, 16.355], [4.432, 2.27, 5.177], [9.687, 0.504, 16.114], [7.929, 3.869, 6.247], [3.56, 5.113, 10.085], [2.036, 10.328, 10.158], [6.676, 9.743, 7.861], [6.801, 7.912, 6.118], [5.627, 1.62, 7.538], [6.175, 0.134, 5.462], [5.146, 6.886, 13.377], [0.434, 5.36, 6.862], [0.163, 8.031, 6.168], [10.277, 8.55, 9.373], [0.788, 9.313, 10.399], [5.026, 2.718, 11.8], [9.753, 1.2, 11.844], [0.928, 6.899, 7.074], [2.892, 5.455, 8.652], [7.207, 5.324, 6.137], [4.29, 0.225, 10.955], [1.604, 4.425, 12.233], [2.591, 4.187, 10.971], [2.391, 5.019, 13.474], [10.416, 2.509, 18.397], [1.481, 0.078, 21.81], [10.226, 8.184, 23.821], [6.653, 6.533, 20.182], [6.537, 7.844, 18.397], [3.229, 1.495, 22.294], [1.88, 3.397, 19.065], [9.958, 9.383, 19.386], [6.73, 0.125, 23.765], [1.404, 1.096, 18.133], [10.227, 6.744, 22.297], [3.627, 6.414, 15.616], [1.865, 8.678, 18.841], [8.492, 5.502, 19.708], [4.977, 7.858, 22.007], [1.613, 6.322, 17.987], [1.355, 10.386, 19.687], [5.178, 1.0, 18.085], [4.978, 9.331, 23.396], [8.489, 5.33, 21.811], [3.228, 0.126, 23.767], [8.475, 7.856, 22.009], [3.231, 2.197, 18.017], [3.242, 0.849, 20.039], [0.328, 9.277, 14.445], [6.724, 8.184, 23.823], [4.978, 2.609, 22.004], [6.729, 5.374, 23.766], [4.978, 4.081, 23.394], [1.468, 5.208, 19.672], [1.171, 6.906, 14.656], [10.231, 5.375, 23.771], [3.228, 5.376, 23.768], [3.229, 8.186, 23.821], [8.489, 0.078, 21.811], [1.48, 5.328, 21.812], [10.23, 0.124, 23.768], [0.037, 7.753, 18.381], [7.045, 4.224, 19.184], [8.478, 2.607, 22.008], [3.266, 6.07, 20.141], [10.331, 8.04, 16.458], [8.446, 1.754, 18.356], [1.477, 7.856, 22.01], [8.498, 6.967, 18.353], [3.292, 7.446, 17.376], [3.226, 6.746, 22.296], [6.726, 6.745, 22.297], [1.478, 9.331, 23.396], [4.676, 3.419, 18.877], [5.631, 4.705, 14.967], [2.684, 3.166, 16.387], [4.983, 0.082, 21.81], [10.23, 2.934, 23.818], [8.478, 9.33, 23.396], [6.726, 2.935, 23.82], [1.481, 2.607, 22.007], [1.48, 4.08, 23.396], [8.355, 0.122, 19.593], [3.23, 2.934, 23.82], [6.823, 9.232, 19.928], [5.078, 5.195, 19.66], [6.727, 1.497, 22.295], [10.366, 6.576, 20.162], [10.214, 1.256, 20.182], [8.482, 4.08, 23.395], [5.088, 10.353, 19.721], [6.648, 1.318, 20.136], [6.607, 2.598, 18.095], [10.23, 1.493, 22.294], [4.979, 5.331, 21.81], [4.608, 8.793, 18.514], [7.039, 9.383, 16.101], [9.906, 2.402, 12.658], [6.139, 5.006, 11.896], [6.273, 2.401, 14.091], [4.991, 0.812, 16.458], [3.448, 0.809, 16.311], [2.217, 8.639, 16.124], [6.3, 8.04, 16.347], [6.176, 3.362, 15.337], [3.7, 2.141, 14.025], [8.125, 9.222, 15.078], [9.998, 4.246, 19.307], [0.937, 8.227, 15.341], [9.545, 9.807, 15.194], [7.566, 9.624, 17.601], [4.897, 6.105, 14.667], [7.409, 3.422, 16.261], [8.998, 3.647, 12.303], [5.059, 6.346, 18.055], [2.429, 6.034, 14.59], [6.07, 10.497, 15.744], [10.335, 2.999, 16.54]]}, "structure_after_r2SCAN": {"cell_angstrom": [10.5, 10.5, 29.0], "elements": "O O O O O Si Si O Si Si Si Si O O O O O O Si O O O Si O Si Si O Si Si O O O O O O Si O O O O Si O O O O Si Si Si O O O Si Si Si O O O O O O O Si O O O Si O O Si Si O O Hf O O O Hf Hf O O O O Hf O O Hf O O Hf O Hf O O O Hf O O O O O Hf Hf O O O O O O O Hf O O O O O O O Hf Hf Hf Hf O O O O O Hf O O Hf Hf O O Hf Hf O O Hf Hf O Hf Hf O O P P O O Be O O O P O O O P Be O Be O O O Be O O", "tags": "0001110111010010110000111011001110100011000101001010110000100111100011111221121121211121112222111222211222222112111211222111222222121121121112211111111111111111111111", "positions_angstrom": [[0.65, 7.372, 8.63], [7.923, 1.244, 8.858], [8.606, 9.774, 5.846], [9.476, 2.316, 14.169], [3.43, 9.309, 10.003], [7.73, 6.889, 10.04], [7.054, 9.508, 6.288], [6.455, 7.175, 11.036], [8.271, 2.788, 9.174], [5.778, 3.552, 10.916], [3.577, 5.791, 7.22], [2.614, 1.272, 15.127], [9.646, 9.429, 8.153], [1.666, 3.479, 5.294], [8.896, 8.014, 10.146], [0.365, 2.667, 7.392], [0.359, 5.087, 11.585], [4.021, 6.124, 11.047], [6.63, 6.561, 7.024], [2.725, 1.775, 6.915], [2.504, 6.864, 6.621], [7.392, 6.573, 8.468], [10.153, 1.312, 15.232], [2.813, 0.783, 11.073], [4.951, 1.422, 13.033], [6.426, 0.661, 8.596], [5.483, 0.491, 9.89], [9.477, 4.464, 11.031], [10.016, 9.482, 6.585], [9.395, 3.806, 5.521], [9.641, 3.314, 9.879], [8.443, 5.559, 10.584], [0.692, 2.644, 12.348], [0.58, 0.2, 6.402], [4.942, -0.052, 12.341], [1.262, 1.297, 7.405], [8.175, 3.65, 7.834], [7.003, 2.709, 5.594], [7.111, 3.057, 10.25], [4.807, 4.022, 9.715], [0.353, 3.848, 6.245], [1.536, 0.612, 8.833], [5.041, 6.431, 7.312], [1.128, 0.94, 14.653], [3.737, 4.37, 6.475], [5.415, 6.216, 11.928], [5.783, 1.675, 5.904], [3.136, 2.977, 5.91], [5.146, 1.684, 16.265], [4.432, 2.27, 5.177], [9.289, 0.023, 15.548], [7.929, 3.869, 6.247], [3.504, 4.938, 10.051], [2.014, 10.221, 10.079], [6.676, 9.743, 7.861], [6.801, 7.912, 6.118], [5.627, 1.62, 7.538], [6.175, 0.134, 5.462], [5.116, 6.445, 13.491], [0.434, 5.36, 6.862], [0.163, 8.031, 6.168], [10.223, 8.515, 9.364], [0.729, 9.287, 10.4], [5.025, 2.452, 11.83], [9.246, 1.037, 11.982], [0.928, 6.899, 7.074], [2.892, 5.455, 8.652], [7.207, 5.324, 6.137], [4.266, -0.015, 10.824], [1.534, 4.051, 12.084], [2.473, 3.939, 10.782], [2.4, 4.403, 13.37], [10.153, 1.478, 18.337], [1.205, -1.036, 21.726], [9.95, 7.069, 23.736], [6.392, 5.5, 20.1], [6.298, 6.821, 18.279], [2.953, 0.381, 22.209], [1.602, 2.355, 18.995], [9.688, 8.342, 19.278], [6.454, -0.989, 23.68], [1.146, 0.055, 18.018], [9.951, 5.629, 22.212], [3.476, 5.698, 15.551], [1.593, 7.624, 18.824], [8.219, 4.449, 19.626], [4.701, 6.744, 21.922], [1.33, 5.303, 17.911], [1.088, 9.355, 19.587], [4.875, 0.023, 17.941], [4.702, 8.217, 23.311], [8.213, 4.215, 21.726], [2.952, -0.988, 23.682], [8.199, 6.741, 21.924], [2.955, 1.235, 17.869], [2.971, -0.208, 19.98], [0.145, 8.541, 14.472], [6.448, 7.07, 23.739], [4.702, 1.495, 21.919], [6.453, 4.26, 23.681], [4.702, 2.967, 23.309], [1.187, 4.17, 19.573], [1.004, 6.166, 14.585], [9.955, 4.26, 23.686], [2.952, 4.262, 23.684], [2.953, 7.071, 23.736], [8.213, -1.036, 21.726], [1.204, 4.214, 21.727], [9.954, -0.991, 23.684], [-0.251, 6.701, 18.284], [6.754, 3.171, 19.189], [8.202, 1.492, 21.924], [2.987, 5.024, 20.079], [10.096, 7.145, 16.406], [8.196, 0.705, 18.25], [1.201, 6.742, 21.925], [8.232, 5.913, 18.26], [3.013, 6.527, 17.336], [2.95, 5.632, 22.211], [6.45, 5.631, 22.212], [1.202, 8.217, 23.311], [4.394, 2.403, 18.804], [5.492, 4.016, 15.056], [2.533, 2.375, 16.341], [4.707, -1.032, 21.726], [9.954, 1.82, 23.733], [8.202, 8.216, 23.311], [6.45, 1.821, 23.735], [1.205, 1.492, 21.922], [1.204, 2.966, 23.311], [8.085, -0.937, 19.474], [2.954, 1.82, 23.736], [6.536, 8.195, 19.813], [4.808, 4.175, 19.568], [6.451, 0.382, 22.21], [10.08, 5.523, 20.088], [9.943, 0.183, 20.109], [8.206, 2.966, 23.31], [4.813, 9.366, 19.592], [6.374, 0.268, 20.037], [6.352, 1.601, 18.028], [9.954, 0.379, 22.209], [4.703, 4.217, 21.725], [4.354, 7.826, 18.371], [6.852, 8.442, 16.001], [9.671, 2.284, 12.614], [6.115, 4.753, 11.91], [6.224, 1.802, 14.077], [4.762, -0.082, 16.278], [3.226, 0.03, 16.046], [1.962, 7.819, 16.172], [6.159, 7.064, 16.228], [6.043, 2.662, 15.374], [3.625, 1.609, 13.933], [7.971, 8.353, 15.014], [9.719, 3.173, 19.32], [0.708, 7.441, 15.329], [9.286, 9.183, 14.886], [7.353, 8.651, 17.523], [4.834, 5.497, 14.665], [7.218, 2.684, 16.377], [8.875, 3.599, 12.296], [4.794, 5.366, 17.997], [2.321, 5.383, 14.482], [5.852, 9.532, 15.668], [10.247, 2.2, 16.588]]}, "run_times": ["melt and quench of 2 cells with the learned potential PET-MAD, 64 runs (166 atoms): 2,256 to 5,092 s each on 4 vCPUs (AMD EPYC, Intel Xeon).", "r²SCAN relaxation, 126 runs (166 atoms): 120 to 810 s each on 16 vCPUs (AMD EPYC, Intel Xeon).", "HSE06 single point, 4 runs (166 atoms): 592 to 668 s each on 16 vCPUs (AMD EPYC, Intel Xeon)."]}